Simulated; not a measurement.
{"series": "on several surfaces: first C₂H₆ dissociates at a bond to H; and in this step the two parts join again and leave", "what_changes": "the surface", "about": "These values are gathered from the members' own records, and the series may have further members that aren't given here. A pair of members is compared in the methods that have both. The methods disagree on it if two put it in opposite orders, each by more than any stated margin, and it's otherwise too close to tell if one is within that margin. Signs are counted likewise. A percentage is null where the mean size is within the margin. Agreement between methods doesn't show that they're right.", "quantities": [{"quantity": "the barrier from the lowest earlier minimum on the surface to the saddle, in eV", "methods_and_checks": [{"for": ["bare Al(111)", "bare Cu(111)", "bare Ir(111)", "bare Mo(110)", "bare Pt(111)", "bare Ru(0001)", "bare Ta(110)", "bare W(110)"], "about": "Plane-wave PAW DFT on slabs in the DFT code, with no zero-point terms. A learned potential proposed the structures, r²SCAN+rVV10 converged them, and any other method is a single point on those. Too few measurements were found to check this sort of step. Against the barrier to H₂'s desorption from Cu(111), derived from experiments, r²SCAN+rVV10 was 0.10 eV too high (11% of its size). On the same structures the error was 0.01 eV (1%) in rev-vdW-DF2, 0.01 eV (1%) in RPBE. RPBE has no dispersion term, so can put a state that dispersion binds, as it does a large adsorbed molecule, far too high. The methods' agreement is therefore also counted without it."}, {"for": ["bare Rh(111)"], "about": "Plane-wave PAW DFT on slabs in the DFT code, with no zero-point terms. A learned potential proposed the structures, r²SCAN+rVV10 converged them, and any other method is a single point on those. Too few measurements were found to check this sort of step. Against the barrier to H₂'s desorption from Cu(111), derived from experiments, r²SCAN+rVV10 was 0.10 eV too high (11% of its size). On the same structures the error was 0.01 eV (1%) in rev-vdW-DF2, 0.01 eV (1%) in RPBE. The methods' agreement is therefore also counted without them."}], "members": [{"member": "bare Al(111)", "r²SCAN+rVV10": 0.88, "rev-vdW-DF2": 0.89, "RPBE": 0.86}, {"member": "bare Cu(111)", "r²SCAN+rVV10": 0.72, "rev-vdW-DF2": 0.53, "RPBE": 0.43}, {"member": "bare Ir(111)", "r²SCAN+rVV10": 0.67, "rev-vdW-DF2": 0.64, "RPBE": 0.58}, {"member": "bare Mo(110)", "r²SCAN+rVV10": 1.53, "rev-vdW-DF2": 1.4, "RPBE": 1.19}, {"member": "bare Pt(111)", "note": "Its own record lists a doubt.", "r²SCAN+rVV10": 0.86, "rev-vdW-DF2": 0.79, "RPBE": 0.77}, {"member": "bare Rh(111)", "note": "Its own record lists a doubt.", "r²SCAN+rVV10": 0.6, "rev-vdW-DF2": 0.51, "RPBE": 0.32}, {"member": "bare Ru(0001)", "r²SCAN+rVV10": 0.96, "rev-vdW-DF2": 0.87, "RPBE": 0.76}, {"member": "bare Ta(110)", "r²SCAN+rVV10": 1.94, "rev-vdW-DF2": 1.79, "RPBE": 1.73}, {"member": "bare W(110)", "r²SCAN+rVV10": 1.66, "rev-vdW-DF2": 1.41, "RPBE": 1.19}], "agreement": {"margin": 0.03, "rev-vdW-DF2 against r²SCAN+rVV10": {"on_each_member's_sign": {"agree": 9, "disagree": 0}, "on_each_pair's_order": {"agree": 31, "disagree": 1, "too_close_to_tell": 4}, "mean_difference": -0.11, "mean_absolute_difference_as_percent_of_the_mean_size": 10.3, "mean_absolute_difference_in_changes_between_members_as_percent_of_their_mean_size": 17.1}, "RPBE against r²SCAN+rVV10": {"on_each_member's_sign": {"agree": 9, "disagree": 0}, "on_each_pair's_order": {"agree": 31, "disagree": 2, "too_close_to_tell": 3}, "mean_difference": -0.221, "mean_absolute_difference_as_percent_of_the_mean_size": 20.3, "mean_absolute_difference_in_changes_between_members_as_percent_of_their_mean_size": 30.1}}}, {"quantity": "the largest rise on the whole way from the reactants to the products, any desorption included, in eV", "methods_and_checks": [{"for": ["bare Al(111)", "bare Cu(111)", "bare Ir(111)", "bare Mo(110)", "bare Pt(111)", "bare Ru(0001)", "bare Ta(110)", "bare W(110)"], "about": "Plane-wave PAW DFT on slabs in the DFT code, with no zero-point terms. A learned potential proposed the structures, r²SCAN+rVV10 converged them, and any other method is a single point on those. Too few measurements were found to check this sort of step. Against the barrier to H₂'s desorption from Cu(111), derived from experiments, r²SCAN+rVV10 was 0.10 eV too high (11% of its size). On the same structures the error was 0.01 eV (1%) in rev-vdW-DF2, 0.01 eV (1%) in RPBE. RPBE has no dispersion term, so can put a state that dispersion binds, as it does a large adsorbed molecule, far too high. The methods' agreement is therefore also counted without it."}, {"for": ["bare Rh(111)"], "about": "Plane-wave PAW DFT on slabs in the DFT code, with no zero-point terms. A learned potential proposed the structures, r²SCAN+rVV10 converged them, and any other method is a single point on those. Too few measurements were found to check this sort of step. Against the barrier to H₂'s desorption from Cu(111), derived from experiments, r²SCAN+rVV10 was 0.10 eV too high (11% of its size). On the same structures the error was 0.01 eV (1%) in rev-vdW-DF2, 0.01 eV (1%) in RPBE. The methods' agreement is therefore also counted without them."}], "members": [{"member": "bare Al(111)", "r²SCAN+rVV10": 0.88, "rev-vdW-DF2": 0.89, "RPBE": 0.86}, {"member": "bare Cu(111)", "r²SCAN+rVV10": 0.72, "rev-vdW-DF2": 0.53, "RPBE": 0.43}, {"member": "bare Ir(111)", "r²SCAN+rVV10": 0.67, "rev-vdW-DF2": 0.64, "RPBE": 0.58}, {"member": "bare Mo(110)", "r²SCAN+rVV10": 1.53, "rev-vdW-DF2": 1.4, "RPBE": 1.19}, {"member": "bare Pt(111)", "note": "Its own record lists a doubt.", "r²SCAN+rVV10": 0.86, "rev-vdW-DF2": 0.79, "RPBE": 0.77}, {"member": "bare Rh(111)", "note": "Its own record lists a doubt.", "r²SCAN+rVV10": 0.6, "rev-vdW-DF2": 0.51, "RPBE": 0.32}, {"member": "bare Ru(0001)", "r²SCAN+rVV10": 0.96, "rev-vdW-DF2": 0.87, "RPBE": 0.76}, {"member": "bare Ta(110)", "r²SCAN+rVV10": 1.94, "rev-vdW-DF2": 1.79, "RPBE": 1.73}, {"member": "bare W(110)", "r²SCAN+rVV10": 1.66, "rev-vdW-DF2": 1.41, "RPBE": 1.19}], "agreement": {"margin": 0.03, "rev-vdW-DF2 against r²SCAN+rVV10": {"on_each_member's_sign": {"agree": 9, "disagree": 0}, "on_each_pair's_order": {"agree": 31, "disagree": 1, "too_close_to_tell": 4}, "mean_difference": -0.11, "mean_absolute_difference_as_percent_of_the_mean_size": 10.3, "mean_absolute_difference_in_changes_between_members_as_percent_of_their_mean_size": 17.1}, "RPBE against r²SCAN+rVV10": {"on_each_member's_sign": {"agree": 9, "disagree": 0}, "on_each_pair's_order": {"agree": 31, "disagree": 2, "too_close_to_tell": 3}, "mean_difference": -0.221, "mean_absolute_difference_as_percent_of_the_mean_size": 20.3, "mean_absolute_difference_in_changes_between_members_as_percent_of_their_mean_size": 30.1}}}, {"quantity": "the reaction energy, in eV", "methods_and_checks": [{"for": ["bare Al(111)", "bare Cu(111)", "bare Ir(111)", "bare Mo(110)", "bare Pt(111)", "bare Ru(0001)", "bare Ta(110)", "bare W(110)"], "about": "Plane-wave PAW DFT on slabs in the DFT code, with no zero-point terms. A learned potential proposed the structures, r²SCAN+rVV10 converged them, and any other method is a single point on those. Too few measurements were found to check this sort of step. Against the barrier to H₂'s desorption from Cu(111), derived from experiments, r²SCAN+rVV10 was 0.10 eV too high (11% of its size). On the same structures the error was 0.01 eV (1%) in rev-vdW-DF2, 0.01 eV (1%) in RPBE. RPBE has no dispersion term, so can put a state that dispersion binds, as it does a large adsorbed molecule, far too high. The methods' agreement is therefore also counted without it."}, {"for": ["bare Rh(111)"], "about": "Plane-wave PAW DFT on slabs in the DFT code, with no zero-point terms. A learned potential proposed the structures, r²SCAN+rVV10 converged them, and any other method is a single point on those. Too few measurements were found to check this sort of step. Against the barrier to H₂'s desorption from Cu(111), derived from experiments, r²SCAN+rVV10 was 0.10 eV too high (11% of its size). On the same structures the error was 0.01 eV (1%) in rev-vdW-DF2, 0.01 eV (1%) in RPBE. The methods' agreement is therefore also counted without them."}], "members": [{"member": "bare Al(111)", "r²SCAN+rVV10": -0.7, "rev-vdW-DF2": -0.63, "RPBE": -1.24}, {"member": "bare Cu(111)", "r²SCAN+rVV10": -0.39, "rev-vdW-DF2": -0.75, "RPBE": -1.57}, {"member": "bare Ir(111)", "rev-vdW-DF2": 0.27, "RPBE": -0.57}, {"member": "bare Mo(110)", "r²SCAN+rVV10": 1.23, "rev-vdW-DF2": 1.0, "RPBE": 0.05}, {"member": "bare Pt(111)", "note": "Its own record lists a doubt.", "r²SCAN+rVV10": 0.69, "rev-vdW-DF2": 0.43, "RPBE": -0.37}, {"member": "bare Rh(111)", "note": "Its own record lists a doubt.", "r²SCAN+rVV10": 0.44, "rev-vdW-DF2": 0.2, "RPBE": -0.8}, {"member": "bare Ru(0001)", "r²SCAN+rVV10": 0.73, "rev-vdW-DF2": 0.52, "RPBE": -0.42}, {"member": "bare Ta(110)", "r²SCAN+rVV10": 1.8, "rev-vdW-DF2": 1.36, "RPBE": 0.53}, {"member": "bare W(110)", "r²SCAN+rVV10": 1.36, "rev-vdW-DF2": 1.0, "RPBE": 0.08}]}]}